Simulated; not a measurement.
{"formula": "CrTeCl", "space_group": "P3m1", "property": "a calculation that gave no result", "of": {"calculation": "magnetocrystalline anisotropy", "settings": {"functional": "r2SCAN", "self-consistent": false}}, "method": {"name": "magnetocrystalline anisotropy, for the crystal as relaxed in r²SCAN+rVV10", "program": "dft"}, "notes": ["The remaining notes are on the crystal's structure and ground state.", "Without a U, the gap in r²SCAN+rVV10 of a compound with moments on an open d shell can be several times too narrow.", "With spin–orbit coupling a gap in r²SCAN+rVV10 is usually too narrow, so it needn't be nearer the real one than the gap without.", "r²SCAN+rVV10 can choose the wrong magnetic order, or give one to a crystal that really has none."], "structure": {"cell": {"a": 3.694, "c": 12.424}, "sites": [["Cr", "1a", 0, 0, 0], ["Cr", "1b", "1/3", "2/3", 0.458], ["Te", "1a", 0, 0, 0.5865], ["Te", "1c", "2/3", "1/3", 0.8713], ["Cl", "1b", "1/3", "2/3", 0.1092], ["Cl", "1c", "2/3", "1/3", 0.3486]], "relaxed_in": "r²SCAN+rVV10", "starting_structure": "a calculated one from the Alexandria database"}, "ground_state": {"method": "r²SCAN+rVV10", "program": "dft", "energy_above_hull_meV_per_atom": 14, "magnetic_order": "antiferromagnetic"}, "notes_on_the_results": {"notes": ["The anisotropy is not settled, since the spins' response to spin–orbit coupling comes out unstable. An unstable response may be the method's fault, or the calculated collinear order may be no minimum.", "The remaining notes are on the crystal's structure and ground state.", "The crystal's relaxation began in space group Cm with 6 atoms in the primitive cell, and ended within 0.03 Å of the higher symmetry of space group P3m1."]}, "run_times": {"this_calculation": ["r²SCAN single point with force-theorem magnetic anisotropy, stopped by an error, 3 runs (12 atoms, 60 k-points, spin-polarised): 34 s to 1.7 min each on 16 vCPUs, summing to 3.6 min."]}}